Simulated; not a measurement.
{"formula": "Ca2YAg2", "space_group": "P4/mbm", "property": "optical response and colour of a metal", "method": {"name": "r²SCAN", "program": "dft", "known_error": "In our tests on 21 metals, its reflectance near 633 nm missed the measured one by 4 percentage points in the median, but by 19 to 28 in copper, TiN and AuAl₂, and in an earlier test by 38 in VN."}, "notes": ["The spectrum is that of independent particles, without local fields or spin–orbit coupling. The free electrons' damping isn't calculated, but taken as 0.1 eV. The transitions between bands are smeared by 0.1 eV, and their lifetimes, which would smooth peaks and dips, are left out.", "A reflectance is a flat surface's at normal incidence, and the colour is that of its mirror reflection in daylight. They and ε are means over polarisations. The film is free-standing and has that mean ε, and the sunlight is AM1.5G. The sphere is far smaller than the wavelength, and a value for a range is a mean over photon energy.", "r²SCAN puts the filled d bands of Ag too high, so any transitions from them begin too low, in a true metal by some tenths of an eV.", "The lowest plasmon is taken as the first energy at which ε₁ rises through zero with an ε₂ under 2, or under 5 if that zero is sharp. The strongest peak of energy loss can lie far higher."], "values": {"unscreened_plasma_energy_of_free_electrons_eV": 2.68, "least_unscreened_plasma_energy_over_polarisations_eV": 2.19, "polarisation_of_plasmon_and_onset": "along c", "lowest_plasmon_eV": 4.33, "interband_onset_eV": null, "width_of_clear_window_above_plasmon_eV": 0.0, "reflectance_percent": {"450 nm": 64, "550 nm": 62, "633 nm": 66, "650 nm": 66}, "permittivity_at_633_nm": {"ε1": -10, "ε2": 12}, "interband_ε2": {"0.5 eV": 77, "0.75 eV": 50, "1 eV": 39, "1.25 eV": 28, "1.5 eV": 22, "2 eV": 11, "3 eV": 3.6, "5 eV": 3.2}, "plasmonic_quality_−ε1/ε2_at_633_nm": 0.84, "colour_CIELAB": {"L*": 84, "a*": 2, "b*": 0, "C*": 2}, "sunlight_absorbed_by_an_opaque_piece_percent": 33, "daylight_through_a_10_nm_film_percent": 37, "width_of_hyperbolic_range_eV": 0.0, "absorption_of_a_small_sphere_in_water_um2_per_um3": {"400 to 700 nm": 34, "700 to 1350 nm": 5.4}, "mean_interband_ε2_from_800_to_2500_nm": 41}, "structure": {"cell": {"a": 7.889, "c": 4.461}, "sites": [["Ca", "4g", 0.1678, 0.6678, 0], ["Y", "2b", 0, 0, 0.5], ["Ag", "4h", 0.3724, 0.8724, 0.5]], "relaxed_in": "r²SCAN", "starting_structure": "a calculated one from the Alexandria database"}, "ground_state": {"method": "r²SCAN", "program": "dft", "energy_above_hull_meV_per_atom": 47, "magnetic_order": "none"}, "notes_on_the_results": {"notes": ["The free electrons' plasma energy is 2.68 eV (2.2 across c and 3.4 along c). The plasmon is given for light polarised along c, where the crystal conducts best. With the transitions between bands, the lowest plasmon lies at 4.33 eV, where that polarisation's ε₁ rises through zero and ε₂, with the free electrons' part, is 1.9. By axis, the lowest plasmons are: none under 8 eV (a zero at 0.33 eV is too damped) across c and 4.33 eV along c.", "Up to 8 eV, the mean ε₂ of the transitions between bands has a local peak of 4.8 at 6.4 eV. For light polarised along c, the ε₂ of the transitions between bands is already over 1 at 0.3 eV, the lowest energy that is looked at, so no onset is given. It is over 1 at the plasmon, so no clear window, in which it would stay under 1, opens there.", "At 633 nm, by axis, ε is −12 + 14i across c and −6.3 + 9.6i along c. Depending on the polarisation, it reflects 69% across c and 59% along c, a contrast of 11 points by the unrounded values.", "Between 0.5 and 5 eV, a small sphere of it in water absorbs with its most prominent peak at 3.53 eV, where its cross-section for each volume is 114 μm² per μm³ and ε is −2.7 + 2.4i for the polarisation that absorbs most. The sphere's plasmon needs ε₁ near −3.5 and a small ε₂.", "From 6.03 eV to 6.44 eV, ε₁ is negative for one polarisation and positive for another, and that is the widest of several such stretches. But to count as hyperbolic it has to be larger in size than ε₂ in both, and no such range is 0.05 eV wide. Within that stretch it comes nearest at 6.34 eV, where ε is −0.59 + 4.4i across c and 0.66 + 5.3i along c."]}, "run_times": {"this_property": ["r²SCAN single point with independent-particle optics (10 atoms, 216 k-points, 176 bands, k·p interpolation between the k-points): 1.9 min on 4 vCPUs (AMD EPYC)."]}}